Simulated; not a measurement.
{"formula": "CaF2", "space_group": "Fm-3m", "property": "the optical frequencies, with the atoms that move in each", "method": {"name": "lattice dynamics at Γ, starting from the crystal as relaxed in r²SCAN0", "program": "our DFT code", "run_in": "r²SCAN0", "as_run": ["Our DFT code calculated the vibrations at Γ by perturbation theory in r²SCAN0, for the relaxed crystal."], "in_general": "The harmonic frequencies at the zone centre of the primitive cell are calculated in the ground state's own method and magnetic order, for a metal or an insulator. They leave out the longitudinal shift, anharmonicity and the rest of the zone, so they can't show that a crystal is stable. Against 15 or more crystals' measurements, r²SCAN's and HSE06's highest frequency was typically 2 or 3% off, more if soft. Our DFT code gives the force constants, or VASP the forces on displaced atoms, from which our own scripts take them. The scripts impose the crystal's symmetry and the acoustic sum rule, and find the modes."}, "notes": ["Our DFT code calculated the vibrations at Γ by perturbation theory in r²SCAN0, for the relaxed crystal."], "structure": {"cell": {"a": 5.419}, "sites": [["Ca", "4a", 0, 0, 0], ["F", "8c", 0.25, 0.25, 0.25]], "relaxed_in": "r²SCAN0", "starting_structure": "a measured one from the Crystallography Open Database"}, "values": {"lowest_optical_vibration_at_Γ_in_cm⁻¹": 271, "highest_vibration_at_Γ_without_the_longitudinal_shift_in_cm⁻¹": 334}, "notes_on_the_results": {"notes": ["Optical vibrations at Γ in cm⁻¹, each with the element that has the largest share of its kinetic energy: 271 (×3, 51% F), 334 (×3, 100% F). In a polar crystal these are the transverse frequencies.", "Each element's frequency in cm⁻¹, if one of its atoms moved in every primitive cell, all in step, with the other atoms held, as a root mean square over sites and directions: Ca 189 and F 273. That leaves out the forces between an atom and its own copies, the nearest 3.8 Å away, so an atom that moved alone could be far faster. The root mean square of all the frequencies at Γ, with the three acoustic ones as zero, is 248 cm⁻¹."]}, "run_times": {"this_calculation": ["Our DFT code, r²SCAN0 DFPT Γ-point phonons with their ground state (3 atoms, 6×6×6 k-mesh): 14 s on 16 vCPUs (Intel Xeon)."]}}